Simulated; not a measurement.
{"material": "amorphous Al₂O₃ on InAs", "family": "amorphous insulators on silicon, germanium and other cubic channels", "design": {"channel": "InAs", "host": "Al", "guest": null, "share": 0.1, "nitrogen": 0}, "what": "one periodic stack of amorphous Al₂O₃ and InAs(001), with two interfaces", "formula": "Al74In48As40O123", "method": "A stack is periodic, with two abrupt interfaces on InAs(001), and has no native oxide, interlayer, hydrogen or fixed charge. Both of the channel's faces end in In. The insulator has just enough extra anions to take the electrons of the faces' cut bonds. The insulator was melted and quenched between the faces by the learned potential PET-MAD, with every mass set to 25 u, under restraints that keep the channel whole, its back bonds free of anions, the anions apart and the film unpolarised. Then r²SCAN relaxed it for up to about eight steps at one k-point, with the channel's inner planes held, and lined up the two sides by the potentials at their atoms. The insulator's edges are medians over 6 cells of the glass alone, which PET-MAD quenched and r²SCAN relaxed. They are from PBE0 with 1/ε∞ of exact exchange, in one snapshot of PET-MAD's zero-point and 300 K vibrations. The channel's edges are HSE06's at r²SCAN's lattice, with the valence edge raised as spin–orbit coupling raises r²SCAN's. The code is our DFT code, but for the channel's lattice and spin–orbit shift and the glass's ε∞, which are VASP's.", "check_against_measurements": {"summary": "This method failed its check, against internal photoemission from one group on 12 channels and photoemission from seven groups on silicon. Between channels, a change in the insulator's conduction edge over the channel's valence edge was 0.68 eV off (root mean square), where 0.5 was allowed and predicting no change gives 0.70. A change of insulator was 0.69 eV off for electrons, against 0.64, and 0.87 for holes, against 0.92. Without silica, both were about twice as far off as predicting no change. Against internal photoemission, the conduction edges of insulators other than silica lay 0.5 eV too low on silicon, on average, and 0.5 eV too high on germanium. Barriers for holes were 0.7 eV too high on average, and Al₂O₃'s and HfO₂'s on silicon 0.9 to 2.3 eV too high. Nine of the alloy channels weren't compared, SiGe among them. The channel's gap, which the barrier for electrons subtracts, is unchecked, as are the density, the permittivity and the bonds.", "properties": {}}, "caveats": ["The potential feels no long-range field, and it sets where the ions near the interface end up, and so the interface's dipole. Melting eight pairs again in r²SCAN moved their mean barriers by up to 0.7 eV, and the standard errors leave that out.", "A stack has a gap if r²SCAN gives it over 0.3 eV at its one k-point. The others are averaged in, and the mean is unsound if they are the majority.", "By our own rule, a cell is partly crystallised if its cations' strongest Bragg peak is over half a perfect crystal's. Glassy ones have 0.15 to 0.4 of it, and some lie between.", "The hybrid's gaps of these glasses can miss those of real films by about 2 eV either way. Silica's is 9.9 eV against a measured 8.9 (Afanas'ev and Stesmans, 2000)."], "against_photoemission": "In this design's mean, the insulator's conduction edge over the channel's valence edge is 0.14 eV above one group's measured value, and the barrier for holes is 1.06 eV above what follows from that group's gap of the insulator.", "this_stack": {"electron_barrier_ev": 3.116, "hole_barrier_ev": 3.898, "r2scan_gap_at_one_k_point_ev": 1.201}, "mean_of_all_stacks": {"electron_barrier_ev": 3.353, "hole_barrier_ev": 3.661, "percent_with_a_gap": 100.0}, "partly_crystallised": false, "strongest_bragg_peak_of_the_cations": 0.148, "mean_atom_of_the_channel_faces": {"bonds_to_insulator_anions": 2.562, "bonds_to_insulator_cations": 0.75, "bonds_along_the_face": 0.0, "share_with_under_four_bonds": 0.062}, "largest_force_left_ev_angstrom": 0.081, "quench_ps": 13.8, "structure_from_learned_potential": {"lattice_angstrom": [[12.219, 0.0, 0.0], [0.0, 12.219, 0.0], [0.0, 0.0, 32.711]], "sites_fractional": [["In", 0.0176, 0.002, 0.4422], ["In", 0.2992, 0.2541, 0.4612], ["In", 0.9896, 0.4269, 0.4811], ["In", 0.3184, 0.7861, 0.4863], ["In", 0.5222, 0.024, 0.47], ["In", 0.751, 0.2743, 0.4553], ["In", 0.5141, 0.4912, 0.4801], ["In", 0.7278, 0.7275, 0.4597], ["As", 0.1328, 0.3675, 0.4244], ["As", 0.3937, 0.1204, 0.4114], ["As", 0.1521, 0.8584, 0.4185], ["As", 0.3863, 0.6313, 0.4323], ["As", 0.6182, 0.3971, 0.4146], ["As", 0.8757, 0.1363, 0.4138], ["As", 0.6219, 0.8806, 0.421], ["As", 0.8881, 0.6127, 0.4265], ["In", 0.0107, 0.2599, 0.371], ["In", 0.2529, 0.0013, 0.3715], ["In", 0.9991, 0.7458, 0.3756], ["In", 0.251, 0.5101, 0.3785], ["In", 0.5077, 0.259, 0.3703], ["In", 0.7482, 0.9984, 0.372], ["In", 0.4963, 0.7497, 0.3753], ["In", 0.7606, 0.5121, 0.3731], ["As", 0.125, 0.125, 0.3268], ["As", 0.375, 0.375, 0.3268], ["As", 0.125, 0.625, 0.3268], ["As", 0.375, 0.875, 0.3268], ["As", 0.625, 0.125, 0.3268], ["As", 0.875, 0.375, 0.3268], ["As", 0.625, 0.625, 0.3268], ["As", 0.875, 0.875, 0.3268], ["In", 0.0, 0.0, 0.2802], ["In", 0.25, 0.25, 0.2802], ["In", 0.0, 0.5, 0.2802], ["In", 0.25, 0.75, 0.2802], ["In", 0.5, 0.0, 0.2802], ["In", 0.75, 0.25, 0.2802], ["In", 0.5, 0.5, 0.2802], ["In", 0.75, 0.75, 0.2802], ["As", 0.125, 0.375, 0.2335], ["As", 0.375, 0.125, 0.2335], ["As", 0.125, 0.875, 0.2335], ["As", 0.375, 0.625, 0.2335], ["As", 0.625, 0.375, 0.2335], ["As", 0.875, 0.125, 0.2335], ["As", 0.625, 0.875, 0.2335], ["As", 0.875, 0.625, 0.2335], ["In", 0.0, 0.25, 0.1868], ["In", 0.25, 0.0, 0.1868], ["In", 0.0, 0.75, 0.1868], ["In", 0.25, 0.5, 0.1868], ["In", 0.5, 0.25, 0.1868], ["In", 0.75, 0.0, 0.1868], ["In", 0.5, 0.75, 0.1868], ["In", 0.75, 0.5, 0.1868], ["As", 0.125, 0.125, 0.1401], ["As", 0.375, 0.375, 0.1401], ["As", 0.125, 0.625, 0.1401], ["As", 0.375, 0.875, 0.1401], ["As", 0.625, 0.125, 0.1401], ["As", 0.875, 0.375, 0.1401], ["As", 0.625, 0.625, 0.1401], ["As", 0.875, 0.875, 0.1401], ["In", 0.0065, 0.995, 0.0931], ["In", 0.2514, 0.2458, 0.0921], ["In", 0.0029, 0.4925, 0.0906], ["In", 0.2466, 0.7519, 0.0947], ["In", 0.5004, 0.0028, 0.0904], ["In", 0.7512, 0.2503, 0.094], ["In", 0.5, 0.5007, 0.0942], ["In", 0.7465, 0.7529, 0.0917], ["As", 0.1295, 0.3625, 0.0425], ["As", 0.3673, 0.1178, 0.0381], ["As", 0.1249, 0.8665, 0.0454], ["As", 0.3669, 0.6232, 0.0512], ["As", 0.6212, 0.3696, 0.0476], ["As", 0.8865, 0.1305, 0.0486], ["As", 0.6375, 0.8925, 0.0422], ["As", 0.8677, 0.6171, 0.046], ["In", 0.0373, 0.2012, 0.9955], ["In", 0.2445, 0.976, 0.9905], ["In", 0.9856, 0.7442, 0.9992], ["In", 0.2416, 0.5084, 0.9991], ["In", 0.4671, 0.2841, 0.0014], ["In", 0.7864, 0.0151, 0.9937], ["In", 0.5022, 0.7489, 0.0116], ["In", 0.723, 0.5115, 0.0004], ["O", 0.9623, 0.3293, 0.7323], ["O", 0.4113, 0.7268, 0.6959], ["Al", 0.3381, 0.754, 0.9224], ["Al", 0.1357, 0.3586, 0.916], ["Al", 0.8933, 0.581, 0.5919], ["O", 0.2313, 0.1597, 0.5906], ["O", 0.2538, 0.892, 0.7108], ["O", 0.1808, 0.8046, 0.8418], ["O", 0.5119, 0.9224, 0.9129], ["O", 0.6533, 0.9754, 0.5212], ["Al", 0.2388, 0.6529, 0.7748], ["O", 0.383, 0.3777, 0.4923], ["O", 0.3907, 0.7325, 0.8683], ["Al", 0.5527, 0.0321, 0.7573], ["O", 0.6424, 0.0848, 0.718], ["Al", 0.1048, 0.4577, 0.5598], ["Al", 0.1362, 0.0453, 0.5971], ["Al", 0.6945, 0.5083, 0.8877], ["O", 0.5248, 0.2904, 0.9404], ["O", 0.6337, 0.1757, 0.4842], ["O", 0.1496, 0.7733, 0.5184], ["Al", 0.0364, 0.4248, 0.6497], ["Al", 0.2978, 0.8059, 0.6713], ["Al", 0.4614, 0.7832, 0.7426], ["O", 0.0015, 0.4834, 0.6008], ["O", 0.1519, 0.3764, 0.7819], ["Al", 0.2715, 0.408, 0.7542], ["O", 0.6243, 0.1705, 0.5627], ["O", 0.8637, 0.7582, 0.8661], ["Al", 0.7461, 0.4114, 0.5392], ["Al", 0.6195, 0.1132, 0.6118], ["O", 0.4611, 0.9267, 0.739], ["O", 0.354, 0.7484, 0.7829], ["O", 0.2742, 0.3146, 0.9154], ["O", 0.7729, 0.2707, 0.9174], ["Al", 0.8737, 0.5914, 0.6919], ["O", 0.6122, 0.6346, 0.8894], ["Al", 0.7561, 0.8996, 0.6398], ["O", 0.6772, 0.9805, 0.6071], ["Al", 0.6099, 0.5986, 0.7787], ["O", 0.7428, 0.7743, 0.5232], ["Al", 0.3257, 0.8181, 0.8313], ["O", 0.9927, 0.9172, 0.8951], ["Al", 0.6501, 0.4895, 0.6966], ["Al", 0.7681, 0.3197, 0.6346], ["Al", 0.9892, 0.0022, 0.6747], ["Al", 0.6454, 0.2325, 0.6937], ["Al", 0.4833, 0.617, 0.8662], ["Al", 0.9305, 0.8476, 0.5941], ["O", 0.2024, 0.5814, 0.8207], ["O", 0.0246, 0.2805, 0.9378], ["O", 0.5057, 0.2571, 0.7097], ["O", 0.9688, 0.7077, 0.5777], ["Al", 0.329, 0.066, 0.5231], ["O", 0.2374, 0.9871, 0.7753], ["O", 0.5982, 0.7376, 0.7527], ["O", 0.4302, 0.1164, 0.7636], ["O", 0.7717, 0.7953, 0.6005], ["Al", 0.6212, 0.0056, 0.9143], ["Al", 0.8407, 0.5195, 0.8163], ["Al", 0.1483, 0.2336, 0.5507], ["O", 0.2234, 0.1672, 0.5099], ["O", 0.0154, 0.549, 0.6868], ["O", 0.0917, 0.2884, 0.6571], ["O", 0.0504, 0.5997, 0.8785], ["Al", 0.4158, 0.1917, 0.6761], ["O", 0.903, 0.9753, 0.8289], ["O", 0.4338, 0.2873, 0.5661], ["O", 0.0929, 0.1748, 0.7203], ["Al", 0.9235, 0.9429, 0.765], ["O", 0.0533, 0.3365, 0.5335], ["O", 0.6604, 0.3687, 0.6685], ["Al", 0.2403, 0.6011, 0.6239], ["Al", 0.4505, 0.6569, 0.5721], ["O", 0.4384, 0.1526, 0.5033], ["Al", 0.3353, 0.2301, 0.8774], ["O", 0.6023, 0.1282, 0.8829], ["Al", 0.7306, 0.7916, 0.7249], ["Al", 0.2551, 0.0484, 0.8238], ["O", 0.9016, 0.9149, 0.6437], ["O", 0.5774, 0.5065, 0.7408], ["O", 0.7937, 0.9192, 0.738], ["O", 0.1049, 0.3534, 0.8624], ["O", 0.9578, 0.6588, 0.9418], ["O", 0.2399, 0.546, 0.7378], ["Al", 0.0554, 0.9198, 0.8428], ["Al", 0.9394, 0.0593, 0.539], ["Al", 0.3779, 0.1795, 0.5972], ["O", 0.0439, 0.1259, 0.5664], ["Al", 0.6793, 0.0677, 0.8429], ["O", 0.5974, 0.6731, 0.585], ["Al", 0.7289, 0.8923, 0.5551], ["Al", 0.8282, 0.3678, 0.7424], ["Al", 0.9723, 0.2398, 0.6874], ["O", 0.8839, 0.0856, 0.7673], ["O", 0.0414, 0.8814, 0.79], ["Al", 0.5537, 0.5988, 0.9408], ["O", 0.1366, 0.6514, 0.9881], ["O", 0.7057, 0.1859, 0.6457], ["O", 0.4042, 0.4813, 0.6774], ["O", 0.6859, 0.807, 0.6715], ["Al", 0.4126, 0.3876, 0.9221], ["O", 0.1077, 0.0614, 0.6505], ["Al", 0.6434, 0.2161, 0.9249], ["O", 0.9128, 0.8954, 0.9758], ["O", 0.1056, 0.0529, 0.9665], ["O", 0.3268, 0.8741, 0.6273], ["O", 0.7713, 0.3526, 0.5849], ["O", 0.8957, 0.1109, 0.6864], ["O", 0.4485, 0.5247, 0.9073], ["O", 0.66, 0.0865, 0.9566], ["O", 0.7335, 0.968, 0.8814], ["Al", 0.5366, 0.2472, 0.5273], ["O", 0.4889, 0.1375, 0.6347], ["O", 0.3838, 0.6345, 0.6201], ["O", 0.6258, 0.615, 0.4955], ["O", 0.8382, 0.7032, 0.7194], ["O", 0.4278, 0.3378, 0.8663], ["Al", 0.4669, 0.2575, 0.7622], ["O", 0.5735, 0.2899, 0.7965], ["O", 0.6031, 0.6007, 0.6638], ["O", 0.0635, 0.9081, 0.5862], ["Al", 0.4984, 0.3999, 0.8249], ["O", 0.1789, 0.5979, 0.5767], ["O", 0.8312, 0.5315, 0.8726], ["Al", 0.4567, 0.607, 0.6676], ["O", 0.8993, 0.3427, 0.657], ["O", 0.3678, 0.9497, 0.4913], ["O", 0.143, 0.7248, 0.744], ["O", 0.0452, 0.5495, 0.5216], ["O", 0.3021, 0.8931, 0.9343], ["O", 0.1903, 0.4798, 0.6487], ["Al", 0.1146, 0.903, 0.5351], ["O", 0.351, 0.9532, 0.8464], ["O", 0.5022, 0.5535, 0.818], ["Al", 0.9053, 0.1281, 0.8196], ["O", 0.6106, 0.378, 0.5205], ["O", 0.8394, 0.1373, 0.5176], ["O", 0.3956, 0.7815, 0.551], ["O", 0.4437, 0.7033, 0.9519], ["Al", 0.1637, 0.6712, 0.8617], ["Al", 0.9912, 0.9838, 0.9436], ["Al", 0.0993, 0.6129, 0.9372], ["Al", 0.7897, 0.0938, 0.7276], ["Al", 0.9135, 0.6445, 0.8901], ["O", 0.8286, 0.3855, 0.4951], ["Al", 0.0966, 0.4613, 0.8231], ["O", 0.8655, 0.9453, 0.5603], ["O", 0.8013, 0.385, 0.7952], ["O", 0.0204, 0.933, 0.7197], ["O", 0.2171, 0.6807, 0.9118], ["Al", 0.0986, 0.1992, 0.8482], ["O", 0.2017, 0.6939, 0.6636], ["O", 0.2297, 0.3803, 0.5638], ["O", 0.7926, 0.4861, 0.7137], ["Al", 0.1372, 0.8799, 0.7468], ["O", 0.31, 0.1069, 0.6942], ["O", 0.8201, 0.608, 0.639], ["O", 0.426, 0.5355, 0.545], ["O", 0.3333, 0.2696, 0.6427], ["O", 0.8996, 0.0961, 0.9475], ["O", 0.2513, 0.192, 0.8356], ["Al", 0.0705, 0.2703, 0.7595], ["O", 0.6403, 0.4056, 0.8543], ["Al", 0.1846, 0.1836, 0.6787], ["O", 0.7346, 0.601, 0.8011], ["Al", 0.8557, 0.8954, 0.8717], ["Al", 0.7041, 0.1082, 0.5239], ["O", 0.9616, 0.1721, 0.8698], ["O", 0.7666, 0.1782, 0.8289], ["O", 0.7862, 0.5544, 0.5552], ["O", 0.4075, 0.0441, 0.5709], ["O", 0.3814, 0.4186, 0.9761], ["Al", 0.3564, 0.9069, 0.578], ["O", 0.6667, 0.4889, 0.9401], ["O", 0.0251, 0.9806, 0.5051], ["O", 0.7571, 0.2471, 0.7285], ["O", 0.3622, 0.113, 0.9038], ["Al", 0.3631, 0.4034, 0.5454], ["Al", 0.6899, 0.6896, 0.6329], ["O", 0.0276, 0.2007, 0.802], ["Al", 0.3323, 0.0078, 0.7342], ["O", 0.2318, 0.9689, 0.5532], ["O", 0.9775, 0.5151, 0.8044], ["Al", 0.2986, 0.3946, 0.6669], ["Al", 0.1386, 0.618, 0.7045], ["O", 0.2617, 0.3228, 0.7117], ["O", 0.3906, 0.3706, 0.7814], ["O", 0.1279, 0.0418, 0.8484], ["O", 0.1456, 0.4782, 0.943], ["Al", 0.3868, 0.9776, 0.9008], ["O", 0.6109, 0.635, 0.9893], ["Al", 0.9029, 0.2147, 0.916], ["Al", 0.6861, 0.6531, 0.5417], ["O", 0.6198, 0.0093, 0.8018], ["Al", 0.0854, 0.6696, 0.5461], ["Al", 0.7022, 0.3072, 0.8209]]}, "structure_after_r2scan": {"lattice_angstrom": [[12.219, 0.0, 0.0], [0.0, 12.219, 0.0], [0.0, 0.0, 32.711]], "sites_fractional": [["In", 0.0168, 0.9984, 0.4436], ["In", 0.296, 0.2501, 0.4627], ["In", 0.9859, 0.4231, 0.4826], ["In", 0.3137, 0.7818, 0.488], ["In", 0.5169, 0.0204, 0.4711], ["In", 0.7505, 0.2666, 0.4582], ["In", 0.5127, 0.4854, 0.4818], ["In", 0.7267, 0.7244, 0.4617], ["As", 0.1312, 0.3665, 0.4258], ["As", 0.3915, 0.1184, 0.4122], ["As", 0.1516, 0.8553, 0.4195], ["As", 0.385, 0.6283, 0.4337], ["As", 0.619, 0.3918, 0.4166], ["As", 0.8757, 0.133, 0.415], ["As", 0.6216, 0.8782, 0.4224], ["As", 0.8875, 0.6117, 0.4278], ["In", 0.0099, 0.2588, 0.3719], ["In", 0.2507, 0.9995, 0.3719], ["In", 0.9971, 0.7449, 0.3761], ["In", 0.2506, 0.5089, 0.3794], ["In", 0.5064, 0.2572, 0.3713], ["In", 0.7467, 0.9963, 0.3725], ["In", 0.4954, 0.7479, 0.3763], ["In", 0.7586, 0.5102, 0.3745], ["As", 0.125, 0.125, 0.3268], ["As", 0.375, 0.375, 0.3268], ["As", 0.125, 0.625, 0.3268], ["As", 0.375, 0.875, 0.3268], ["As", 0.625, 0.125, 0.3268], ["As", 0.875, 0.375, 0.3268], ["As", 0.625, 0.625, 0.3268], ["As", 0.875, 0.875, 0.3268], ["In", 0.0, 0.0, 0.2802], ["In", 0.25, 0.25, 0.2802], ["In", 0.0, 0.5, 0.2802], ["In", 0.25, 0.75, 0.2802], ["In", 0.5, 0.0, 0.2802], ["In", 0.75, 0.25, 0.2802], ["In", 0.5, 0.5, 0.2802], ["In", 0.75, 0.75, 0.2802], ["As", 0.125, 0.375, 0.2335], ["As", 0.375, 0.125, 0.2335], ["As", 0.125, 0.875, 0.2335], ["As", 0.375, 0.625, 0.2335], ["As", 0.625, 0.375, 0.2335], ["As", 0.875, 0.125, 0.2335], ["As", 0.625, 0.875, 0.2335], ["As", 0.875, 0.625, 0.2335], ["In", 0.0, 0.25, 0.1868], ["In", 0.25, 0.0, 0.1868], ["In", 0.0, 0.75, 0.1868], ["In", 0.25, 0.5, 0.1868], ["In", 0.5, 0.25, 0.1868], ["In", 0.75, 0.0, 0.1868], ["In", 0.5, 0.75, 0.1868], ["In", 0.75, 0.5, 0.1868], ["As", 0.125, 0.125, 0.1401], ["As", 0.375, 0.375, 0.1401], ["As", 0.125, 0.625, 0.1401], ["As", 0.375, 0.875, 0.1401], ["As", 0.625, 0.125, 0.1401], ["As", 0.875, 0.375, 0.1401], ["As", 0.625, 0.625, 0.1401], ["As", 0.875, 0.875, 0.1401], ["In", 0.0058, 0.9963, 0.0933], ["In", 0.2518, 0.2446, 0.092], ["In", 0.0032, 0.4926, 0.0913], ["In", 0.2471, 0.7516, 0.0944], ["In", 0.5001, 0.0025, 0.0905], ["In", 0.7507, 0.2504, 0.0945], ["In", 0.5005, 0.5001, 0.0942], ["In", 0.7462, 0.7527, 0.092], ["As", 0.1262, 0.3601, 0.0431], ["As", 0.3663, 0.1156, 0.038], ["As", 0.123, 0.8665, 0.0455], ["As", 0.366, 0.621, 0.051], ["As", 0.6215, 0.3688, 0.0476], ["As", 0.8847, 0.1309, 0.0492], ["As", 0.6368, 0.8912, 0.0423], ["As", 0.8663, 0.6152, 0.0469], ["In", 0.0352, 0.1978, 0.9961], ["In", 0.2425, 0.9749, 0.9907], ["In", 0.9835, 0.7428, 0.0003], ["In", 0.2394, 0.5054, 1.0], ["In", 0.4665, 0.2825, 0.0025], ["In", 0.7848, 0.0135, 0.9949], ["In", 0.5016, 0.747, 0.012], ["In", 0.7227, 0.5108, 0.0007], ["O", 0.9606, 0.3227, 0.734], ["O", 0.4079, 0.719, 0.6979], ["Al", 0.3352, 0.7498, 0.9237], ["Al", 0.1331, 0.3558, 0.9173], ["Al", 0.8894, 0.5747, 0.5941], ["O", 0.2269, 0.1536, 0.591], ["O", 0.2506, 0.884, 0.7129], ["O", 0.1789, 0.7985, 0.8427], ["O", 0.5103, 0.9212, 0.9147], ["O", 0.6485, 0.9693, 0.5235], ["Al", 0.2356, 0.6479, 0.7769], ["O", 0.383, 0.3708, 0.4947], ["O", 0.3875, 0.7277, 0.8696], ["Al", 0.5499, 0.0255, 0.7591], ["O", 0.6403, 0.0785, 0.7201], ["Al", 0.1014, 0.4518, 0.5615], ["Al", 0.1312, 0.0401, 0.598], ["Al", 0.6913, 0.5037, 0.8889], ["O", 0.5222, 0.287, 0.9412], ["O", 0.629, 0.1717, 0.4863], ["O", 0.1447, 0.7669, 0.5201], ["Al", 0.0328, 0.4181, 0.6513], ["Al", 0.2944, 0.7976, 0.6734], ["Al", 0.4582, 0.7766, 0.7443], ["O", 0.9974, 0.4768, 0.6026], ["O", 0.1494, 0.3715, 0.7835], ["Al", 0.2699, 0.4032, 0.7566], ["O", 0.6203, 0.1645, 0.565], ["O", 0.8605, 0.754, 0.8676], ["Al", 0.7426, 0.4066, 0.5416], ["Al", 0.6153, 0.1068, 0.6139], ["O", 0.4586, 0.9202, 0.7404], ["O", 0.3515, 0.743, 0.7845], ["O", 0.2713, 0.3112, 0.9169], ["O", 0.7712, 0.269, 0.9181], ["Al", 0.8704, 0.5843, 0.6939], ["O", 0.6084, 0.6295, 0.8903], ["Al", 0.7515, 0.8933, 0.6424], ["O", 0.671, 0.9734, 0.6098], ["Al", 0.6067, 0.5928, 0.7804], ["O", 0.7398, 0.7696, 0.5252], ["Al", 0.3232, 0.8138, 0.8327], ["O", 0.9902, 0.9135, 0.8963], ["Al", 0.6465, 0.4828, 0.6981], ["Al", 0.7653, 0.3127, 0.6366], ["Al", 0.9862, 0.996, 0.6762], ["Al", 0.642, 0.2264, 0.6954], ["Al", 0.4795, 0.6121, 0.8673], ["Al", 0.9255, 0.842, 0.5963], ["O", 0.1997, 0.5752, 0.8226], ["O", 0.022, 0.2777, 0.9386], ["O", 0.5026, 0.2498, 0.7116], ["O", 0.964, 0.7017, 0.58], ["Al", 0.3246, 0.0602, 0.525], ["O", 0.2346, 0.9805, 0.7773], ["O", 0.5948, 0.7315, 0.7546], ["O", 0.4276, 0.1098, 0.7659], ["O", 0.7673, 0.7897, 0.6028], ["Al", 0.6195, 0.0045, 0.9159], ["Al", 0.8383, 0.515, 0.8176], ["Al", 0.144, 0.2275, 0.5515], ["O", 0.2193, 0.161, 0.5106], ["O", 0.0121, 0.5421, 0.6889], ["O", 0.0892, 0.2825, 0.6585], ["O", 0.0472, 0.5964, 0.8802], ["Al", 0.4119, 0.1839, 0.6786], ["O", 0.8999, 0.9707, 0.8303], ["O", 0.4294, 0.2819, 0.569], ["O", 0.0914, 0.169, 0.7214], ["Al", 0.9205, 0.9367, 0.7665], ["O", 0.0507, 0.3314, 0.5344], ["O", 0.657, 0.3621, 0.6701], ["Al", 0.2363, 0.5942, 0.6261], ["Al", 0.4457, 0.652, 0.5742], ["O", 0.4349, 0.1465, 0.5063], ["Al", 0.3322, 0.226, 0.8791], ["O", 0.6014, 0.1257, 0.8839], ["Al", 0.7275, 0.7843, 0.7271], ["Al", 0.2528, 0.0441, 0.8254], ["O", 0.8975, 0.9083, 0.6459], ["O", 0.5747, 0.501, 0.7423], ["O", 0.7908, 0.9117, 0.7401], ["O", 0.1022, 0.3493, 0.8637], ["O", 0.9539, 0.6553, 0.9433], ["O", 0.2375, 0.5409, 0.7399], ["Al", 0.0525, 0.9155, 0.8442], ["Al", 0.9336, 0.0527, 0.5402], ["Al", 0.3726, 0.1727, 0.5992], ["O", 0.0394, 0.1196, 0.5668], ["Al", 0.6773, 0.0628, 0.8441], ["O", 0.5928, 0.6684, 0.5868], ["Al", 0.724, 0.8868, 0.5575], ["Al", 0.8265, 0.3614, 0.7439], ["Al", 0.971, 0.2333, 0.6891], ["O", 0.8824, 0.0795, 0.7684], ["O", 0.0383, 0.8764, 0.7917], ["Al", 0.5509, 0.5953, 0.9418], ["O", 0.1332, 0.6489, 0.9896], ["O", 0.7027, 0.1791, 0.6475], ["O", 0.4013, 0.472, 0.6777], ["O", 0.6821, 0.7994, 0.6738], ["Al", 0.4105, 0.3838, 0.9235], ["O", 0.1042, 0.0557, 0.6515], ["Al", 0.6417, 0.2146, 0.9259], ["O", 0.911, 0.8936, 0.9769], ["O", 0.1034, 0.0511, 0.9669], ["O", 0.3221, 0.866, 0.6294], ["O", 0.7695, 0.3481, 0.5872], ["O", 0.8936, 0.1051, 0.688], ["O", 0.4445, 0.5209, 0.9084], ["O", 0.6584, 0.0865, 0.9578], ["O", 0.731, 0.9643, 0.883], ["Al", 0.5321, 0.2423, 0.5298], ["O", 0.485, 0.133, 0.6366], ["O", 0.3793, 0.6289, 0.6222], ["O", 0.6233, 0.6109, 0.4968], ["O", 0.8343, 0.6954, 0.7215], ["O", 0.4248, 0.3329, 0.8677], ["Al", 0.4644, 0.2509, 0.7643], ["O", 0.5717, 0.2837, 0.7982], ["O", 0.5991, 0.5935, 0.6653], ["O", 0.0582, 0.9029, 0.5878], ["Al", 0.4965, 0.394, 0.8265], ["O", 0.1748, 0.5921, 0.5788], ["O", 0.8282, 0.5273, 0.874], ["Al", 0.4528, 0.599, 0.6693], ["O", 0.8965, 0.3354, 0.6589], ["O", 0.363, 0.9454, 0.4923], ["O", 0.1389, 0.7184, 0.7462], ["O", 0.0412, 0.5441, 0.5236], ["O", 0.3, 0.8889, 0.9351], ["O", 0.1867, 0.4725, 0.6504], ["Al", 0.1088, 0.8962, 0.5367], ["O", 0.3482, 0.9488, 0.848], ["O", 0.4991, 0.5474, 0.8194], ["Al", 0.9036, 0.1231, 0.8205], ["O", 0.6073, 0.3728, 0.5233], ["O", 0.8339, 0.1311, 0.5184], ["O", 0.3901, 0.7762, 0.5528], ["O", 0.4419, 0.6997, 0.9528], ["Al", 0.1614, 0.6661, 0.8634], ["Al", 0.9884, 0.9816, 0.9445], ["Al", 0.0957, 0.6098, 0.9388], ["Al", 0.7876, 0.0892, 0.7291], ["Al", 0.9105, 0.6406, 0.8917], ["O", 0.8249, 0.3819, 0.4974], ["Al", 0.0937, 0.456, 0.8245], ["O", 0.8601, 0.9405, 0.5627], ["O", 0.7991, 0.3801, 0.7967], ["O", 0.0178, 0.9266, 0.7211], ["O", 0.2136, 0.6775, 0.9135], ["Al", 0.0957, 0.1947, 0.8495], ["O", 0.1974, 0.6864, 0.6659], ["O", 0.2264, 0.3749, 0.5651], ["O", 0.7893, 0.4787, 0.7151], ["Al", 0.1337, 0.8733, 0.7487], ["O", 0.3067, 0.0985, 0.6966], ["O", 0.8165, 0.6016, 0.6411], ["O", 0.4224, 0.5306, 0.5471], ["O", 0.3228, 0.2575, 0.6458], ["O", 0.8971, 0.0937, 0.9483], ["O", 0.2487, 0.1877, 0.8371], ["Al", 0.0703, 0.2644, 0.7606], ["O", 0.6378, 0.4006, 0.8555], ["Al", 0.1831, 0.1769, 0.6796], ["O", 0.7316, 0.5953, 0.8024], ["Al", 0.8528, 0.8913, 0.8731], ["Al", 0.6986, 0.102, 0.5258], ["O", 0.9589, 0.168, 0.8707], ["O", 0.7646, 0.1727, 0.8295], ["O", 0.782, 0.5498, 0.5574], ["O", 0.4018, 0.0372, 0.5735], ["O", 0.3804, 0.4159, 0.9773], ["Al", 0.3505, 0.9004, 0.5802], ["O", 0.663, 0.4856, 0.941], ["O", 0.0176, 0.9715, 0.5064], ["O", 0.7541, 0.2416, 0.7302], ["O", 0.358, 0.1088, 0.9057], ["Al", 0.3605, 0.3985, 0.5477], ["Al", 0.6861, 0.6834, 0.6349], ["O", 0.0259, 0.1958, 0.803], ["Al", 0.3289, 0.9995, 0.7362], ["O", 0.2266, 0.9621, 0.5546], ["O", 0.975, 0.5107, 0.8058], ["Al", 0.2938, 0.3864, 0.6689], ["Al", 0.1347, 0.6113, 0.7069], ["O", 0.2592, 0.3178, 0.7144], ["O", 0.389, 0.3646, 0.7833], ["O", 0.1253, 0.0373, 0.8496], ["O", 0.1427, 0.4754, 0.9441], ["Al", 0.3848, 0.974, 0.9022], ["O", 0.6101, 0.6333, 0.9898], ["Al", 0.9005, 0.2118, 0.9168], ["Al", 0.6822, 0.6485, 0.5435], ["O", 0.6159, 0.0023, 0.8038], ["Al", 0.0813, 0.6638, 0.5483], ["Al", 0.7004, 0.3019, 0.8225]]}, "definitions": "The barrier for holes is the channel's valence edge less the insulator's, and that for electrons is the insulator's conduction edge less the channel's. By our own rule, the glass's valence edge passes over one filled level for every 20 anions, which in oxides usually puts it 0.2 to 0.7 eV under the highest, and with nitrogen can put it further. Its conduction edge passes over up to as many empty levels that are spread over fewer than ten atoms.", "run_times": ["r²SCAN and HSE06 on the channel's crystal in our DFT code (8 atoms): 52 s on 16 vCPUs (AMD EPYC).", "melt, quench and vibrations of the glass with PET-MAD, 6 runs (125 atoms): 1,840 to 2,189 s each on 4 vCPUs (Intel Xeon).", "r²SCAN relaxation of the glass in our DFT code, 6 runs (125 atoms): 111 to 282 s each on 16 vCPUs (AMD EPYC, Intel Xeon).", "levels of the glass in our DFT code, once with HSE06 and twice with dielectric-dependent PBE0, 6 runs (125 atoms): 141 to 354 s each on 16 vCPUs (AMD EPYC, Intel Xeon).", "melt and quench of the insulator on the channel with PET-MAD, 10 runs (285 atoms): 770 to 1,747 s each on 16 vCPUs (AMD EPYC, Intel Xeon).", "r²SCAN relaxation of the stack in our DFT code, 10 runs (285 atoms): 229 to 521 s each on 16 vCPUs (AMD EPYC, Intel Xeon)."]}